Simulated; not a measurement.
{"material": "amorphous SiO₂/largely crystalline HfO₂ with an oxide layer of 75% V and 25% Ta", "family": "dipole layers between amorphous silica and largely crystalline hafnia", "design": {"dopant": "Ta", "codopant": "V", "share": 75}, "added_cations_1e14_per_cm2": {"Ta": 1.81, "V": 5.44}, "method": "Learned potentials made this structure. NEP89 quenched the two films, and PET-MAD relaxed them, and then, with every mass set to 25 u, melted the middle of the stack at 5000 K, held it at 3200 K for 4.5 ps, cooled it to 1400 K in 9 ps and then to 100 K, and relaxed it. r²SCAN at 500 eV (PAW, Γ point, dipole correction) then relaxed it for up to 12 steps, towards 0.12 eV/Å. Atoms tagged 0 stayed where the potentials put them, and those tagged 2 moved as one body. The undoped stacks' and crystalline oxides' values were calculated beforehand in the DFT code, with the same PAW files. A threshold shift is the vacuum step of a blank, which is the same stack with a layer of HfO₂, less this stack's.", "check_against_measurements": "This method missed its check: for six elements, differences between mean shifts were 0.32 V off, where 0.25 was allowed and predicting no change gives 0.44. That supports a large change's direction, and not its size. The other quantities are unchecked. No measured shift was compared for V.", "limits": "There is no silicon channel, gate metal or fixed charge, and the layer was put at the interface by hand. The potentials have no explicit long-range electrostatics. PET-MAD's energies favour large dipoles more than r²SCAN's do, so it probably exaggerates differences between layers. The slab's free faces can set its gap. The melt's height is fixed by an assumed volume for each oxide, which the added thickness mostly repeats.", "note": "This is one small glass. Its step scatters from glass to glass by 0.6 to 1.2 V, depending on the layer, so only the mean of many is a prediction. A state's shares are as the DFT code divides it among the atoms, and another division would give other shares.", "zero_of_the_shifts": "The blank only adds HfO₂ to HfO₂, which should shift nothing, yet its vacuum step lies 0.26 ± 0.05 V from that of the stack with no layer, for an unknown cause. So the zero of these shifts is unsure by about that much, and those from the blank were mostly more negative than the measured ones.", "threshold_shift_of_all_cells_V": {"mean": -0.383, "standard_error": 0.068, "cells": 124, "mean_from_the_stack_with_no_layer": -0.123}, "r2SCAN": {"vacuum_step_hafnia_less_silica_eV": -1.704, "slab_gap_eV": 1.961, "highest_filled_state_shares": {"O": 0.95, "Si": 0.01, "Hf": 0.03, "V": 0.01, "Ta": 0.0}, "lowest_empty_state_shares": {"O": 0.24, "Si": 0.0, "Hf": 0.03, "V": 0.73, "Ta": 0.0}, "threshold_shift_V": -0.223, "largest_force_left_eV_per_angstrom": 0.095, "dopants": {"Ta": {"effective_coordination_number": 5.19, "oxygen_bond_angstrom": 1.934, "share_of_its_oxygens_on_Si": 0.0, "share_of_its_oxygens_on_Hf": 0.73}, "V": {"effective_coordination_number": 4.26, "oxygen_bond_angstrom": 1.753, "share_of_its_oxygens_on_Si": 0.12, "share_of_its_oxygens_on_Hf": 0.69}}, "Si_O_Si_bridges": 46, "oxygens_on_one_Si": 4, "O_O_bonds": 0}, "structure_from_the_learned_potentials": {"cell_angstrom": [10.5, 10.5, 30.0], "elements": "O O O O Si O O Si Si Si O O Si O O O O Si Si O O O O O Si Si O Si O O O O O Si Si Si O Si Si Si Si O O O O O O Si O O O O O O O O O O Si Si Si O O Si O O Si O O O Si O O O O O Hf O O Hf O O O O Hf O O O O O O O Hf O Hf O Hf O O Hf O O Hf Hf Hf Hf O Hf Hf O O Hf O O Hf O O O O O O Hf Hf O Hf O O O O O Hf Hf Hf O O Hf O Hf O O Hf O O O O V O O V V O O Ta O V Ta V O O O O O O V O O O O O O O O", "tags": "1011010000011000100100010110010101111111100011011001010111101110100100012111122221221221111122111222111211122112121221212111211212122222122112221111111111111111111111111111", "positions_angstrom": [[2.587, 6.872, 10.12], [8.428, 9.501, 7.434], [1.295, 2.569, 9.591], [0.404, 6.224, 12.703], [6.46, 1.243, 5.958], [6.617, 3.631, 11.659], [7.334, 5.438, 5.675], [0.918, 10.482, 6.472], [5.293, 10.36, 8.202], [8.407, 6.592, 6.133], [3.147, 2.494, 6.041], [8.234, 6.973, 11.7], [6.885, 7.829, 11.161], [2.041, 4.934, 6.011], [6.105, 4.55, 7.924], [6.341, 0.931, 7.55], [5.186, 10.287, 9.8], [0.314, 2.493, 8.284], [7.405, 8.448, 8.13], [1.841, 9.964, 10.224], [0.814, 1.424, 7.194], [8.409, 8.034, 5.302], [5.873, 8.886, 7.741], [4.505, 5.042, 10.193], [0.693, 5.272, 6.879], [5.24, 10.207, 11.429], [5.495, 1.244, 11.893], [3.574, 0.929, 6.086], [9.287, 2.164, 8.678], [5.351, 2.703, 9.62], [3.861, 0.274, 7.562], [3.774, 9.798, 11.986], [2.281, 0.068, 5.574], [0.586, 9.527, 9.294], [1.766, 5.254, 12.854], [9.582, 5.947, 11.734], [10.056, 0.19, 17.592], [1.025, 6.66, 9.622], [9.14, 1.364, 10.09], [7.575, 4.056, 12.881], [2.227, 10.273, 11.782], [7.872, 6.982, 7.625], [10.147, 10.115, 5.523], [5.003, 0.852, 5.288], [6.448, 9.22, 11.936], [0.217, 8.043, 9.747], [0.218, 3.897, 7.543], [6.261, 2.26, 10.889], [2.032, 1.386, 11.912], [9.927, 5.966, 6.108], [1.153, 6.205, 8.106], [5.355, 7.149, 11.1], [7.592, 0.254, 5.297], [7.641, 2.773, 13.881], [3.555, 4.084, 8.051], [7.586, 1.411, 10.462], [3.179, 5.932, 12.334], [8.987, 4.527, 12.248], [1.081, 2.513, 11.225], [6.264, 4.364, 6.293], [3.918, 6.326, 10.949], [9.804, 10.421, 9.746], [10.389, 5.695, 10.325], [4.898, 4.13, 8.965], [10.009, 2.033, 11.309], [6.743, 2.852, 5.843], [3.355, 4.049, 6.426], [1.442, 3.903, 11.968], [0.94, 9.397, 7.676], [4.732, 4.597, 5.737], [8.635, 9.6, 5.825], [7.425, 8.347, 9.728], [4.488, 9.614, 22.897], [1.825, 6.705, 17.573], [7.01, 5.324, 13.705], [9.652, 5.363, 18.511], [10.459, 6.545, 16.798], [7.257, 0.867, 24.657], [1.96, 9.612, 22.691], [0.717, 2.614, 24.279], [7.257, 7.87, 24.668], [0.853, 7.535, 15.194], [7.257, 4.363, 24.663], [4.814, 4.368, 24.705], [8.378, 9.412, 16.749], [4.814, 7.862, 24.708], [4.493, 2.616, 22.892], [8.427, 0.962, 21.073], [6.019, 0.644, 20.552], [7.869, 10.3, 18.6], [4.029, 3.927, 16.78], [5.979, 8.397, 20.58], [5.962, 2.614, 24.286], [9.736, 9.613, 22.9], [9.846, 3.577, 17.493], [4.144, 6.757, 16.24], [7.036, 2.448, 20.468], [4.815, 0.866, 24.708], [7.208, 6.123, 22.708], [5.961, 9.614, 24.289], [0.818, 7.404, 20.314], [8.422, 7.581, 20.99], [4.385, 9.885, 20.036], [0.712, 6.114, 24.282], [1.818, 2.577, 20.472], [7.624, 9.604, 20.491], [0.517, 0.998, 20.576], [3.374, 7.864, 23.176], [5.957, 6.115, 24.289], [5.673, 2.922, 18.894], [8.387, 4.696, 21.02], [8.621, 7.866, 23.19], [6.557, 5.813, 16.334], [7.207, 9.616, 22.704], [2.644, 7.386, 19.251], [4.491, 6.116, 22.889], [10.07, 4.368, 24.71], [2.646, 1.69, 16.782], [2.01, 7.867, 24.655], [0.697, 4.204, 20.542], [9.737, 6.118, 22.896], [6.726, 6.433, 20.681], [1.168, 9.5, 20.753], [3.3, 4.099, 21.093], [3.377, 4.365, 23.174], [8.678, 2.397, 19.115], [5.845, 4.412, 20.781], [1.964, 2.617, 22.691], [2.211, 9.429, 19.12], [2.011, 4.361, 24.648], [10.044, 5.751, 20.428], [3.379, 0.864, 23.174], [8.625, 4.366, 23.188], [10.07, 0.866, 24.708], [9.74, 2.618, 22.896], [0.716, 9.612, 24.281], [3.23, 2.892, 19.046], [8.628, 0.866, 23.186], [2.01, 0.862, 24.645], [6.619, 6.424, 18.754], [2.781, 5.266, 16.202], [1.961, 6.121, 22.695], [10.068, 7.862, 24.712], [7.213, 2.62, 22.702], [4.385, 8.251, 18.576], [0.748, 9.138, 14.612], [9.694, 9.543, 14.885], [8.07, 2.99, 16.62], [4.395, 4.183, 19.77], [9.669, 0.837, 19.24], [3.996, 5.7, 19.132], [9.742, 9.638, 19.998], [4.424, 2.132, 17.5], [3.108, 0.73, 21.026], [7.746, 5.986, 15.2], [5.535, 7.265, 17.39], [7.274, 2.081, 15.472], [1.508, 10.148, 15.8], [7.862, 0.55, 15.532], [1.351, 9.51, 12.936], [6.483, 8.716, 16.801], [0.156, 2.16, 15.875], [8.138, 7.575, 15.142], [1.043, 1.124, 16.767], [4.498, 0.464, 18.342], [9.449, 7.992, 17.56], [2.115, 4.948, 14.38], [0.953, 4.537, 16.837], [5.629, 1.906, 16.009], [3.27, 8.212, 21.061], [9.202, 5.203, 15.82], [0.602, 2.157, 18.454]]}, "structure_after_r2SCAN": {"cell_angstrom": [10.5, 10.5, 30.0], "elements": "O O O O Si O O Si Si Si O O Si O O O O Si Si O O O O O Si Si O Si O O O O O Si Si Si O Si Si Si Si O O O O O O Si O O O O O O O O O O Si Si Si O O Si O O Si O O O Si O O O O O Hf O O Hf O O O O Hf O O O O O O O Hf O Hf O Hf O O Hf O O Hf Hf Hf Hf O Hf Hf O O Hf O O Hf O O O O O O Hf Hf O Hf O O O O O Hf Hf Hf O O Hf O Hf O O Hf O O O O V O O V V O O Ta O V Ta V O O O O O O V O O O O O O O O", "tags": "1011010000011000100100010110010101111111100011011001010111101110100100012111122221221221111122111222111211122112121221212111211212122222122112221111111111111111111111111111", "positions_angstrom": [[2.582, 6.88, 10.115], [8.428, 9.501, 7.434], [1.298, 2.594, 9.582], [0.411, 6.312, 12.651], [6.46, 1.243, 5.958], [6.636, 3.681, 11.59], [7.334, 5.438, 5.675], [0.918, 10.482, 6.472], [5.293, 10.36, 8.202], [8.407, 6.592, 6.133], [3.147, 2.494, 6.041], [8.233, 7.034, 11.689], [6.871, 7.872, 11.155], [2.041, 4.934, 6.011], [6.105, 4.55, 7.924], [6.341, 0.931, 7.55], [5.176, 10.301, 9.803], [0.314, 2.493, 8.284], [7.405, 8.448, 8.13], [1.837, 10.01, 10.209], [0.814, 1.424, 7.194], [8.409, 8.034, 5.302], [5.873, 8.886, 7.741], [4.513, 5.064, 10.182], [0.693, 5.272, 6.879], [5.221, 10.246, 11.431], [5.501, 1.279, 11.895], [3.574, 0.929, 6.086], [9.287, 2.164, 8.678], [5.334, 2.702, 9.619], [3.861, 0.274, 7.562], [3.747, 9.856, 11.992], [2.281, 0.068, 5.574], [0.583, 9.542, 9.29], [1.746, 5.316, 12.814], [9.576, 6.012, 11.709], [9.898, 0.444, 17.548], [1.021, 6.67, 9.613], [9.141, 1.374, 10.091], [7.532, 4.173, 12.829], [2.213, 10.35, 11.756], [7.872, 6.982, 7.625], [10.147, 10.115, 5.523], [5.003, 0.852, 5.288], [6.422, 9.25, 11.941], [0.23, 8.06, 9.757], [0.218, 3.897, 7.543], [6.266, 2.282, 10.876], [2.047, 1.46, 11.894], [9.927, 5.966, 6.108], [1.153, 6.205, 8.106], [5.347, 7.18, 11.086], [7.592, 0.254, 5.297], [7.558, 2.928, 13.874], [3.555, 4.084, 8.051], [7.587, 1.425, 10.465], [3.187, 5.949, 12.325], [8.981, 4.608, 12.269], [1.074, 2.565, 11.208], [6.264, 4.364, 6.293], [3.918, 6.345, 10.935], [9.799, 10.426, 9.755], [10.366, 5.714, 10.303], [4.898, 4.13, 8.965], [10.01, 2.065, 11.3], [6.743, 2.852, 5.843], [3.355, 4.049, 6.426], [1.423, 3.965, 11.936], [0.94, 9.397, 7.676], [4.732, 4.597, 5.737], [8.635, 9.6, 5.825], [7.423, 8.38, 9.727], [4.263, 9.893, 22.817], [1.628, 6.973, 17.489], [6.927, 5.459, 13.611], [9.46, 5.64, 18.448], [10.271, 6.799, 16.708], [7.032, 1.147, 24.576], [1.734, 9.891, 22.61], [0.492, 2.893, 24.199], [7.031, 8.149, 24.588], [0.7, 7.757, 15.113], [7.031, 4.642, 24.583], [4.588, 4.647, 24.625], [8.23, 9.649, 16.704], [4.588, 8.141, 24.628], [4.267, 2.895, 22.812], [8.242, 1.227, 20.982], [5.834, 0.91, 20.477], [7.692, 10.563, 18.52], [3.893, 4.231, 16.811], [5.789, 8.66, 20.493], [5.737, 2.894, 24.205], [9.51, 9.893, 22.82], [9.647, 3.856, 17.429], [3.956, 7.011, 16.18], [6.83, 2.723, 20.388], [4.59, 1.146, 24.628], [6.983, 6.402, 22.627], [5.735, 9.893, 24.208], [0.63, 7.683, 20.217], [8.222, 7.842, 20.906], [4.201, 10.161, 19.964], [0.486, 6.394, 24.201], [1.616, 2.855, 20.393], [7.445, 9.868, 20.405], [0.306, 1.274, 20.526], [3.148, 8.143, 23.096], [5.731, 6.394, 24.208], [5.475, 3.174, 18.838], [8.182, 4.97, 20.941], [8.396, 8.145, 23.11], [6.372, 6.063, 16.215], [6.981, 9.895, 22.623], [2.451, 7.692, 19.133], [4.266, 6.396, 22.808], [9.844, 4.647, 24.63], [2.444, 1.984, 16.715], [1.785, 8.147, 24.574], [0.484, 4.475, 20.464], [9.512, 6.397, 22.815], [6.514, 6.7, 20.601], [0.986, 9.767, 20.669], [3.095, 4.364, 21.014], [3.152, 4.645, 23.093], [8.495, 2.663, 19.065], [5.636, 4.684, 20.703], [1.738, 2.896, 22.61], [2.017, 9.725, 19.024], [1.785, 4.641, 24.568], [9.846, 6.04, 20.354], [3.153, 1.144, 23.094], [8.399, 4.646, 23.108], [9.845, 1.145, 24.628], [9.514, 2.897, 22.816], [0.49, 9.891, 24.2], [3.046, 3.152, 18.985], [8.402, 1.145, 23.105], [1.785, 1.142, 24.564], [6.436, 6.654, 18.673], [2.609, 5.495, 16.163], [1.735, 6.4, 22.615], [9.842, 8.142, 24.632], [6.987, 2.9, 22.622], [4.209, 8.53, 18.48], [0.584, 9.364, 14.541], [9.522, 9.768, 14.781], [7.838, 3.23, 16.606], [4.19, 4.446, 19.689], [9.489, 1.118, 19.198], [3.8, 5.985, 19.091], [9.556, 9.897, 19.934], [4.229, 2.385, 17.409], [2.898, 1.002, 20.946], [7.605, 6.155, 15.12], [5.363, 7.5, 17.313], [7.081, 2.303, 15.447], [1.32, 10.414, 15.721], [7.675, 0.778, 15.544], [1.264, 9.644, 12.893], [6.357, 8.91, 16.709], [-0.061, 2.408, 15.82], [8.065, 7.725, 15.063], [0.842, 1.376, 16.695], [4.328, 0.739, 18.277], [9.316, 8.254, 17.514], [2.027, 5.023, 14.356], [0.79, 4.78, 16.823], [5.399, 2.17, 15.882], [3.049, 8.511, 20.969], [9.04, 5.368, 15.803], [0.404, 2.409, 18.402]]}, "run_times": ["melt and quench of 2 cells with the learned potential PET-MAD, 64 runs (172 atoms): 4,335 to 5,712 s each on 4 vCPUs (AMD EPYC).", "r²SCAN relaxation, 128 runs (172 atoms): 114 to 1,247 s each on 16 vCPUs (AMD EPYC, Intel Xeon).", "HSE06 single point, 4 runs (172 atoms): 740 to 2,369 s each on 16 vCPUs (AMD EPYC, Intel Xeon)."]}